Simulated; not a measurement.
{"formula": "Sr2NiCu", "space_group": "P6_3/mmc", "property": "relaxed structure and formation energy", "method": {"name": "r²SCAN+rVV10", "program": "dft", "known_error": "On layered crystals in our tests, it missed measured formation enthalpies by 0.08 eV per atom and volumes by 1.9% on average. Its competing phases and elements may have used any of our builds. Put on one zero, their energies agreed within 0.13 meV per atom in nine of ten, but about one magnetic run in fifty ended in another state."}, "notes": ["A learned potential took the relaxation's first steps, and DFT finished it. No distortion of lower symmetry was looked for, except any that an order of spins or orbitals brings, so the crystal may be unstable against one.", "The hull is built from a list of measured and predicted phases of these elements, in the same method. Most of those were relaxed by a learned potential and then loosely by DFT, which in a few left the potential's cell as it was.", "In our tests the cohesive energies of 22 transition metals missed by 0.4 eV per atom on average, and a compound carries its elements' errors in proportion.", "The states at the Fermi level are averaged over about 0.1 eV.", "Our list of phases has no other structure of this formula, so none was compared."], "values": {"formation_energy_eV_per_atom": -0.011, "energy_above_hull_meV_per_atom": 24, "cohesive_energy_eV_per_atom": 3.24, "band_gap_eV": 0.0, "states_at_fermi_level_per_eV_per_atom": 0.8, "unenhanced_sommerfeld_coefficient_mJ_per_K2_per_mol_of_atoms": 1.89, "density_g_per_cm3": 4.2, "volume_Å3_per_atom": 29.4, "magnetic_order": "none", "dimensions_of_bonding": 2, "is_polar": false, "nearest_neighbours_Å": {"Ni–Cu": 2.41, "Sr–Ni": 3.12}, "neighbours": {"Sr": "3 Ni at 3.12 Å and 3 Cu at 3.12 Å", "Ni": "3 Cu at 2.41 Å and 6 Sr at 3.12 Å", "Cu": "3 Ni at 2.41 Å and 6 Sr at 3.12 Å"}, "shortest_distances_of_other_pairs_Å": {"Sr–Sr": 3.96}, "lowest_mixture_of_other_formulas": [{"formula": "SrCu", "space_group": "P6_3/mmc", "share_of_atoms": 0.5, "formation_energy_eV_per_atom": -0.051, "structure_is_from": "the Materials Project"}, {"formula": "Sr2Ni3", "space_group": "P-3m1", "share_of_atoms": 0.417, "formation_energy_eV_per_atom": -0.024, "structure_is_from": "OQMD"}, {"formula": "Sr", "share_of_atoms": 0.083}], "energy_above_that_mixture_meV_per_atom": 24}, "structure": {"cell": {"a": 4.168, "c": 15.636}, "sites": [["Sr", "4f", "1/3", "2/3", 0.6233], ["Ni", "2b", 0, 0, 0.25], ["Cu", "2c", "1/3", "2/3", 0.25]], "relaxed_in": "r²SCAN+rVV10", "before_relaxation": {"source": "a calculated one from the Open Quantum Materials Database", "space_group": "P6_3/mmc", "cell": {"a": 4.197, "c": 15.42}, "sites": [["Sr", "4f", "1/3", "2/3", 0.622], ["Ni", "2b", 0, 0, 0.25], ["Cu", "2c", "1/3", "2/3", 0.25]]}}, "notes_on_the_results": {"notes": ["The strongest bonds, judged by their lengths, form layers, and the shortest contact between those is Sr–Sr at 4.54 Å.", "The formation energy is relative to fcc Sr (ferromagnetic in r²SCAN+rVV10, unlike the real metal; the moments lower that metal by about 8 meV per Sr atom), ferromagnetic fcc Ni and fcc Cu.", "The relaxed crystal is itself among the listed phases, one from OQMD.", "No lower state came from starting with parallel or opposed spins."]}, "run_times": {"relaxation_and_ground_state": ["The learned potential PET-OMat, first guess at the structure, which DFT may not use (8 atoms): 14 s on 4 vCPUs (AMD EPYC).", "r²SCAN+rVV10 single point, 8 runs (8 atoms): from 10 s (243 k-points, light settings) to 36 s (243 k-points, spin-polarised, light settings) on 4 vCPUs (AMD EPYC), summing to 2.8 min.", "r²SCAN+rVV10 single point, 3 runs (16 atoms, spin-polarised, light settings): from 21 s (162 k-points) to 27 s (150 k-points) on 16 vCPUs (AMD EPYC), summing to 72 s.", "r²SCAN+rVV10 relaxation, 2 runs (8 atoms): 12 s (243 k-points, 6 steps) and 14 s (576 k-points, 5 steps) on 16 vCPUs (AMD EPYC).", "r²SCAN+rVV10 single point with band energies (8 atoms, 300 k-points, bands at 108 k-points): 9 s on 16 vCPUs (AMD EPYC).", "Together these used 41 vCPU-minutes."]}}